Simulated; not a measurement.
{"film": "Ir", "face": "Ir(111)", "precursor": "Ir(hfac)(CO)2", "co_reactants": ["Si2H6"], "abbreviations": {"Hhfac": "hexafluoroacetylacetone (enol), C5H2O2F6", "hfac": "hexafluoroacetylacetonate, C5HO2F6"}, "about": "A calculated cycle of thermal atomic layer deposition (ALD), in growth on one face of the film itself, so it says nothing of nucleation on another material. Its values are calculated, and use a measurement only where they say so. The precursor and the process may never have been tried, and volatility wasn't calculated. * marks an adsorbed species, (g) a gas and (s) a solid. Formulas show which atoms are joined, and no multiple bonds.", "caveat": "In rev-vdW-DF2's tests of this slab with Cl, CO and an adatom, a finer k-mesh than the energies' moved an energy of adsorption by up to 0.02 eV (1.0%), a wider cell (where the site was the same) by 0.05 eV (2.3%), and more held layers by 0.06 eV (2.9%), where the percentages are of those energies' mean size.", "series": ["Thermal ALD on Ir(111) with Si2H6, in which the metal's precursor changes", "Thermal ALD on Ir(111) from Ir(hfac)(CO)2, in which the co-reactant changes", "Thermal ALD from Ir(hfac)(CO)2 and Si2H6, in which the film or its face changes"], "conditions": "Ir(hfac)(CO)2 at 10 Pa for 2 s, then Si2H6 at 100 Pa for 10 s, each followed by 5 s in vacuum.", "method": {"slab": "The slab was cut from the crystal at rev-vdW-DF2's lattice (a = 3.859 Å), and is 11.1 Å thick, with its lowest 67% of atoms held.", "dft": "Plane-wave PAW DFT in our DFT code. Each adsorbed fragment and each step was calculated alone on a slab about 11 to 14 Å wide. Learned potentials proposed poses and paths, and rev-vdW-DF2 gave the structures and the adsorbates' harmonic vibrations. r²SCAN+rVV10, optB88-vdW and RPBE are single points on those. optB88-vdW is close kin to rev-vdW-DF2, so their agreement shows little. RPBE has no dispersion, and can leave a molecule unbound on those structures, which acts as a false barrier to its landing, so its kinetics means little for bulky precursors.", "network": "The steps were listed by rule: the loss of each ligand, the scissions of small fragments, chosen transfers of H and of ligands, and the ways to volatile products. A step outside that list may be faster. A metal complex or silane that any of our cycles doses is taken only in the pose in which it lands, even where a step makes it on the face. Some have a form that is lower by 0.2 to about 2 eV, so such a step can be far too slow. A larger ligand breaks down only by the one or two routes that a rough search with the learned potential PET-MAD found easiest, and takes H in one order. That choice matters: for one Ru precursor, adding other cycles' carbon fragments cut the growth 7 to 600 times, and the precursor's own deposition thousands of times.", "rates": "Harmonic transition-state theory, on the adsorbates' own modes less a saddle's lowest, with those under 50 cm⁻¹ raised to that, and ideal gases with their full entropy. There's no tunnelling, and equivalent paths count once. Diffusion and a molecule's landing in its adsorbed state are assumed to have no barrier. An atom joins or leaves a solid, with no barrier, as a bare adatom. On a flat face a lone one usually lies well above the solid, so the last ligand may leave more easily at a real step or island. A metal atom can also do so with one of the face's O, as at a kink, and in a further run with one halogen. Either can give etching, which may or may not be real. Where DFT's layers of a compound film's own elements, or of Al or Zn, gather into islands, atoms also pass straight between those and the solids, which can speed etching as well as growth, though a step's values are a lone adatom's. Other atoms first have to leave theirs.", "simulation": "Our own mean-field rate equations, with 15 sites a nm² and nothing fitted to measurements, ran from the clean face for up to 100 cycles. Residues can go on building up for thousands, so even a growth that isn't marked as still changing may later fall, or stop. By-products never return, one with a metal, Si or B but no C or H leaves no faster than its vapour pressure in that functional allows (where it isn't also a reactant, and the calculated solids and 100 Pa of O2 can make it up; RPBE's is often many powers of ten above the others', and can give false etching), and the face keeps its structure. In a cycle, residues stay on top and block the face, and a solid that their chemical potentials favour is only noted. The precursor was also run by itself, on the steps that all its cycles on this face share, and once more with its metal's carbides, nitrides, oxides and phosphides free to grow and one atomic layer of the film within reach. Any carbon of its own can also become graphite, with no barrier, in a third such run, and in no other. In those three its own O, and its N except on a nitride, are crowded as its other fragments are. No other solid has a surface of its own, so the model can miss the growth of an oxide that ends a real window. The cycles ended sooner only where they repeated exactly, or were very slow to integrate. Any others are marked as still changing if their deposit varied by over 5% plus 0.005 atoms a nm² in the last 30, unless they swing. A swing's mean can depend on the time steps. Si or B that nothing takes up stays adsorbed, so its dose limits itself by assumption. Bare foreign adatoms that are under 1e-20 a site name no solid, unless the face also holds islands of them, or bare carbon chains.", "crowding": "A fragment's binding weakens as in DFT's layers of it, or of one with the same two or more atoms other than H, and steeply beyond the densest, which a small cell can make too sharp for a large ligand. Any other, and NH3, is raised by the layer's spreading pressure times its van der Waals footprint, and if it's volatile by at most its binding. Any attraction in DFT's layers is left out, unless single atoms gather into islands. A gas with a calculated vapour pressure counts as volatile above 1e-4 Pa, a sharp switch that can itself start or stop the growth. Only this cycle's own layers lend their curves, so another cycle on this face may crowd the same fragment differently. A molecule that may lie on top of the layer takes almost no room, so one that evaporates slowly can pile up past a layer. A metal complex's saddle is raised as its reactants are, and any other by the mean of its two sides. There are no hydrogen bonds between unlike species, so NH3 and H2O are hindered too much. In 5678 of our rev-vdW-DF2 calculations of a fragment or a saddle in a layer of another, made after this rule was chosen, the mean rise was 0.52 eV, and 0.80 eV by this rule, whose mean error was 0.50 eV (77% of the rises' mean size). 40% of those layers were of O, CO, Cl or F, and 75% on pure metals. A full layer can jam, since a step's products need their whole size in it, which can give a false lack of growth. Growth can be very sensitive to those sizes: making one residue 7% smaller cut one cycle's a hundredfold, and giving fragments that differ only in H their own sizes, in place of one, moved some onsets by over 200 K, in several functionals alike. The model also assumes that H crowds only H, that bare metal atoms crowd only each other, that a co-reactant's own O, N, halogen, Si, B, Al or Zn species crowd only each other (but for O beside a halide or oxide precursor), and that all the rest crowd each other. In DFT's layers those groups do crowd each other. The assumption stands in for a real layer's defects and for reactions on top of it, so the groups' amounts can add up to more than a real face holds. One further run has a single group. Where a layer was calculated in two cells, and its lone fragment binds more strongly in the wider one than in the narrower, that gain is left out, as is any smaller repulsion."}, "checks_against_measurements": ["This model missed our pass mark against published processes (70% of each outcome right, and temperatures within 50 K, better than guessing their median and 75% in order). So did an earlier version, whose cases guided its changes. It ran at its own doses, on flat faces, and is fitted to no case, but wasn't built blind to any. Growth counted, self-limited or not, at any temperature that the paper tried, unless one foreign solid stayed favoured. The figures are rev-vdW-DF2's. Its new cases are too few for a pass. Of 6 processes that grew the metal, it grew it in 3, but all of those are just old cases with one more dose. In 6 that grew an oxide or a nitride, it grew no metal, but nothing else either. For 7 precursors, its temperatures of decomposition were a mean 219 K from the published ones (42% of the absolute temperature; +162 K with its sign), or 120 K (23%; +40 K) if their carbon can become graphite, against 85 K for guessing their median. Many of the published ones are only upper bounds, and one is disputed. On the old cases, which are no test of the changes, it grew the metal in 19 of the 24 that did (RPBE in 4, and rev-vdW-DF2 in 2 if every adsorbate crowds every other), and wrongly in 3 of the 11 that didn't. It was off by 78 K (16%; +58 K) in 18 lowest reported temperatures of growth, against 47 K for guessing, and by 267 K (50%; +255 K) in 8 of decomposition, or 126 K (24%; +37 K) with graphite, against 86 K. Temperatures outside 50 to 650 °C count as those ends, and without graphite 9 of the 15 precursors didn't decompose below 650 °C. Most of the processes that grew the metal burn the ligands of Ru, Rh or Ir, and none confirms the model's growth from a chloride, or of a silicide or an aluminide.", "Against the tabulated enthalpies of 26 whole reactions of 12 precursors (halides, carbonyls and RuO₄), for each molecule of precursor, the mean absolute error was 1.57 eV (47% of the mean size) in rev-vdW-DF2, 1.59 (47%) in r²SCAN+rVV10, 1.94 (57%) in optB88-vdW and 1.76 (52%) in RPBE. Every one was too far uphill in every method, so the methods' spread doesn't show this error. VASP repeated three of them in all but RPBE, and was a further 0.05 to 0.36 eV uphill (2% to 13% of the error). In rev-vdW-DF2, 93 differences between them of over 0.3 eV (5.1 on average) were 15% off, and 95% had the right sign. So rev-vdW-DF2 missed our pass mark (0.5 eV and 15%). For 3 that burn two precursors' ligands, the mean absolute error was 5.53 eV (8.9% of the mean size) in rev-vdW-DF2, 4.46 (7.1%) in r²SCAN+rVV10, 5.67 (9.1%) in optB88-vdW and 4.88 (7.8%) in RPBE. So rev-vdW-DF2 missed our pass mark (the same).", "Against 15 barriers of small molecules on Ru, Rh, Ir and NiAl, derived from measurements (three are those of functionals that match molecular beams, one of them RPBE), the mean absolute error was 0.41 eV (46% of the mean size) in rev-vdW-DF2, 0.50 (55%) in r²SCAN+rVV10, 0.35 (39%) in optB88-vdW and 0.16 (18%) in RPBE. On average rev-vdW-DF2 put the 7 from the gas 0.56 eV (77%) too low, the 5 splittings on the surface 0.29 eV (31%) too low and the 3 recombinations 0.28 eV (22%) too high. In rev-vdW-DF2, 29 differences between them of over 0.2 eV (0.87 on average) were 58% off, and 86% had the right sign. So rev-vdW-DF2 missed our pass mark (0.2 eV and 25%, with differences under 50% off and 85% right in sign). RPBE met it. Trends between faces are barely tested. No measured case had a halogen, a precursor or a large ligand, or was on Mo or a silicide.", "Against 9 binding energies of H, O and small molecules on Ru, Rh and Ir, derived from measurements, the mean absolute error was 0.33 eV (29% of the mean size) in rev-vdW-DF2, 0.49 (43%) in r²SCAN+rVV10, 0.33 (29%) in optB88-vdW and 0.29 (25%) in RPBE. In rev-vdW-DF2, all of them were too strong. RPBE's error is mostly that of NH₃ and two alkanes, which it binds too weakly or not at all. In rev-vdW-DF2, 7 differences between them of over 0.2 eV (0.61 on average) were 25% off, and 100% had the right sign. So rev-vdW-DF2 missed our pass mark (0.2 eV and 25%, with differences under 50% off and 85% right in sign). Trends between faces are barely tested. No measured case had a halogen, a precursor or a large ligand, or was on Mo or a compound."], "this_network": {"fragments": 70, "steps": {"with a saddle": 89, "with no saddle on their lowest proposed path": 3, "with an estimated top": 5, "dropped, since a fragment of theirs falls apart by itself": 5}, "layers": 14}, "how_steps_are_given": "Each functional's list is the reaction energy and the barrier (electronic, in eV), and log10 of the rate constant per second at 200, 300 and 400 °C. All are for the bare face, and count from reactants that lie apart, so crowding changes them. A rate is the constant times each reactant's coverage, and a landing's is for one site at its dose's pressure. The bonds and the prefactor are rev-vdW-DF2's, and the prefactor goes with the electronic barrier at 300 °C. The lists of fastest steps rank only scissions, chosen transfers and desorption, and not additions or most other reverse steps, which may be faster.", "cycle": {"simulation": "rev-vdW-DF2's at 400 °C", "outcome": "no growth of Ir, with solid Ir3Si4 favoured", "route": "A closed route for one unit of film, which doesn't run at any useful rate. It's pieced together from the commonest steps in any of that simulation's cycles, with a preference for taking up a co-reactant and for ordinary by-products.", "net": {"reaction": "Ir(hfac)(CO)2(g) + 1/2 Si2H6(g) → Ir(s) + SiH3OC(CF3)(CHC(CF3)(O))(g) + 2 CO(g)", "electronic energy, and free energy at 200, 300 and 400 °C with each gas at 1 bar, in eV": {"rev-vdW-DF2": [0.8, -0.4, -0.64, -0.87], "r²SCAN+rVV10": [0.86, -0.34, -0.58, -0.81], "optB88-vdW": [0.81, -0.39, -0.63, -0.86], "RPBE": [1.11, -0.09, -0.33, -0.56]}, "agreement": "The functionals agree on the sign at 300 °C, where they differ by up to 0.31 eV, or 57% of its mean size.", "by_other_methods": {"about": "Enthalpy at 298 K, partly from measurement. The gases and the solid's free atoms are in each method, in Gaussians, with rev-vdW-DF2's vibrations. The atoms condense by their elements' measured enthalpies of sublimation (CRC Handbook, 2000), and a compound forms from its elements in rev-vdW-DF2. It has no spin–orbit coupling, whose lowering of a heavy atom would put deposition further downhill. No rate or simulation uses it. Against the tabulated enthalpies of 12 reductions of gaseous halides and oxides by H₂, the mean absolute error was 0.46 eV (20% of the mean size) in ωB97M-V, 0.55 (23%) in ωB97M(2) and 0.35 (15%) in CCSD(T). So ωB97M-V missed our pass mark (0.5 eV and 15%). On the 26 reactions by which the slabs' methods were checked, the mean absolute error was 0.72 eV (21% of the mean size) in ωB97M-V, 0.85 (25%) in ωB97M(2) and 0.32 (9.4%) in CCSD(T). On the 3 that burn ligands, the mean absolute error was 1.68 eV (2.7% of the mean size) in ωB97M-V, 1.68 (2.7%) in ωB97M(2) and 0.32 (2.1%) in CCSD(T) (on the 1 that gave a value). No scored case had Rh or Ir.", "enthalpy_at_25_°C_eV": {"CCSD(T)": 0.32, "ωB97M-V": -0.03, "ωB97M(2)": 0.78}}}, "doses": [{"dose": "Ir(hfac)(CO)2", "sum": "Ir(hfac)(CO)2(g) → Ir(s) + 2 CF3CO* + 2 CO(g) + CH*", "steps": [{"step": "Ir(hfac)(CO)2(g) → Ir(hfac)(CO)2*", "rev-vdW-DF2": [-2.85, 0.0, 3.6, 3.5, 3.5], "r²SCAN+rVV10": [-3.62, 0.0, 3.6, 3.5, 3.5], "optB88-vdW": [-2.84, 0.0, 3.6, 3.5, 3.5], "RPBE": [-0.07, 0.0, -2.3, -2.4, -2.4]}, {"step": "Ir(hfac)(CO)2* → Ir(hfac)(CO)* + CO*", "rev-vdW-DF2": [-0.17, 0.32, 9.6, 10.3, 10.7], "r²SCAN+rVV10": [-0.23, 0.28, 10.1, 10.6, 11.0], "optB88-vdW": [-0.2, 0.3, 9.8, 10.4, 10.8], "RPBE": [-0.38, 0.22, 10.6, 11.1, 11.4], "bonds_at_the_saddle": "Ir–C 2.92 Å", "log10_prefactor": 13.1}, {"step": "Ir(hfac)(CO)* → Ir(hfac)* + CO*", "rev-vdW-DF2": [-0.08, 0.44, 8.3, 9.2, 9.9], "r²SCAN+rVV10": [0.15, 0.65, 6.2, 7.4, 8.3], "optB88-vdW": [-0.07, 0.43, 8.5, 9.4, 10.0], "RPBE": [-1.31, 0.0, 13.0, 13.1, 13.1], "bonds_at_the_saddle": "Ir–C 2.72 Å", "log10_prefactor": 13.1}, {"step": "Ir(hfac)* → Ir(CF3C(O)CC(CF3)O)* + H*", "rev-vdW-DF2": [0.0, 1.24, 1.0, 2.9, 4.4], "r²SCAN+rVV10": [-0.38, 1.02, 3.4, 5.0, 6.1], "optB88-vdW": [0.13, 1.4, -0.7, 1.6, 3.2], "RPBE": [1.36, 2.58, -13.3, -8.8, -5.6], "bonds_at_the_saddle": "C–H 1.50 Å", "log10_prefactor": 13.9}, {"step": "Ir(CF3C(O)CC(CF3)O)* → Ir* + CF3C(O)CC(CF3)O*", "rev-vdW-DF2": [0.37, 1.01, 2.5, 4.5, 5.8], "r²SCAN+rVV10": [0.48, 1.1, 1.5, 3.6, 5.1], "optB88-vdW": [0.31, 0.95, 3.2, 5.0, 6.3], "RPBE": [0.12, 0.87, 4.0, 5.7, 6.8], "bonds_at_the_saddle": "Ir–O 2.61 Å", "log10_prefactor": 13.4}, {"step": "CF3C(O)CC(CF3)O* → CC(CF3)O* + CF3CO*", "rev-vdW-DF2": [-0.19, 0.61, 6.9, 7.9, 8.6], "r²SCAN+rVV10": [-0.28, 0.56, 7.4, 8.3, 9.0], "optB88-vdW": [-0.11, 0.7, 5.9, 7.1, 7.9], "RPBE": [-0.24, 0.77, 5.0, 6.4, 7.3], "bonds_at_the_saddle": "C–C 1.98 Å", "log10_prefactor": 13.2}, {"step": "CC(CF3)O* → CF3CO* + C*", "rev-vdW-DF2": [-0.12, 0.64, 6.4, 7.6, 8.4], "r²SCAN+rVV10": [-0.22, 0.62, 6.6, 7.8, 8.6], "optB88-vdW": [-0.13, 0.65, 6.3, 7.5, 8.4], "RPBE": [-0.18, 0.63, 6.5, 7.7, 8.5], "bonds_at_the_saddle": "C–C 2.04 Å", "log10_prefactor": 13.3}, {"step": "CO* → CO(g)", "times": "2", "rev-vdW-DF2": [2.18, 2.18, -6.5, -2.7, 0.0], "r²SCAN+rVV10": [2.43, 2.43, -9.2, -4.8, -1.8], "optB88-vdW": [2.13, 2.13, -6.0, -2.3, 0.4], "RPBE": [1.8, 1.8, -2.5, 0.7, 2.9], "log10_prefactor": 16.5}, {"step": "C* + H* → CH*", "rev-vdW-DF2": [-0.47, 0.63, 6.5, 7.6, 8.4], "r²SCAN+rVV10": [-0.37, 0.68, 6.0, 7.2, 8.1], "optB88-vdW": [-0.5, 0.66, 6.2, 7.3, 8.2], "RPBE": [-0.54, 0.62, 6.6, 7.7, 8.5], "bonds_at_the_saddle": "C–H 1.53 Å", "log10_prefactor": 13.2}, {"step": "Ir* → Ir(s)", "reaction_energy_eV": {"rev-vdW-DF2": -1.83, "r²SCAN+rVV10": -1.93, "optB88-vdW": -1.73, "RPBE": -1.72}}]}, {"dose": "Si2H6", "sum": "2 CF3CO* + 1/2 Si2H6(g) + CH* → SiH3OC(CF3)(CHC(CF3)(O))(g)", "steps": [{"step": "Si2H6(g) → SiH2* + SiH* + 3 H*", "times": "1/2", "note": "No minimum was found for Si2H6*, whose pieces stand for it.", "rev-vdW-DF2": [-5.42, 0.0, 5.0, 5.0, 4.9], "r²SCAN+rVV10": [-6.23, 0.0, 5.0, 5.0, 4.9], "optB88-vdW": [-5.13, 0.0, 5.0, 5.0, 4.9], "RPBE": [-4.15, 0.0, 5.0, 5.0, 4.9]}, {"step": "SiH2* → SiH* + H*", "times": "1/2", "note": "Its lowest proposed path had no saddle. Any further barrier is the height of a pose on that path over the lowest one.", "rev-vdW-DF2": [-0.92, 0.0, 13.0, 13.1, 13.1], "r²SCAN+rVV10": [-1.06, 0.0, 13.0, 13.1, 13.1], "optB88-vdW": [-0.84, 0.0, 13.0, 13.1, 13.1], "RPBE": [-0.83, 0.0, 13.0, 13.1, 13.1], "log10_prefactor": 13.1}, {"step": "SiH* → Si* + H*", "rev-vdW-DF2": [0.0, 0.69, 6.1, 7.3, 8.2], "r²SCAN+rVV10": [0.02, 0.75, 5.5, 6.8, 7.8], "optB88-vdW": [0.03, 0.71, 5.9, 7.1, 8.0], "RPBE": [0.11, 0.75, 5.4, 6.8, 7.7], "bonds_at_the_saddle": "Si–H 1.54 Å", "log10_prefactor": 13.4}, {"step": "CH* → C* + H*", "rev-vdW-DF2": [0.47, 1.1, 2.6, 4.5, 5.8], "r²SCAN+rVV10": [0.37, 1.05, 3.2, 4.9, 6.2], "optB88-vdW": [0.5, 1.17, 1.9, 3.9, 5.3], "RPBE": [0.54, 1.17, 1.9, 3.9, 5.3], "bonds_at_the_saddle": "C–H 1.53 Å", "log10_prefactor": 14.2}, {"step": "CF3CO* + C* → CC(CF3)O*", "rev-vdW-DF2": [0.12, 0.76, 4.9, 6.3, 7.3], "r²SCAN+rVV10": [0.22, 0.85, 4.0, 5.5, 6.6], "optB88-vdW": [0.13, 0.78, 4.7, 6.1, 7.1], "RPBE": [0.18, 0.81, 4.3, 5.8, 6.9], "bonds_at_the_saddle": "C–C 2.04 Å", "log10_prefactor": 13.0}, {"step": "CC(CF3)O* + H* → CHC(CF3)O*", "rev-vdW-DF2": [-0.11, 0.5, 7.8, 8.7, 9.3], "r²SCAN+rVV10": [0.02, 0.51, 7.7, 8.6, 9.2], "optB88-vdW": [-0.19, 0.52, 7.6, 8.5, 9.1], "RPBE": [-0.34, 0.5, 7.7, 8.6, 9.2], "bonds_at_the_saddle": "C–H 1.54 Å", "log10_prefactor": 13.0}, {"step": "CHC(CF3)O* + CF3CO* → hfac*", "rev-vdW-DF2": [0.39, 0.83, 3.6, 5.1, 6.2], "r²SCAN+rVV10": [0.33, 0.88, 3.1, 4.7, 5.9], "optB88-vdW": [0.39, 0.77, 4.2, 5.7, 6.7], "RPBE": [1.02, 1.12, 0.6, 2.6, 4.1], "bonds_at_the_saddle": "C–C 2.14 Å", "log10_prefactor": 12.5}, {"step": "hfac* + Si* → SiOC(CF3)(CHC(CF3)(O))*", "rev-vdW-DF2": [-0.33, 0.34, 9.4, 10.1, 10.5], "r²SCAN+rVV10": [-0.37, 0.56, 7.0, 8.1, 8.8], "optB88-vdW": [-0.37, 0.27, 10.1, 10.6, 11.0], "RPBE": [-0.4, 0.19, 11.0, 11.4, 11.6], "bonds_at_the_saddle": "O–Si 2.43 Å", "log10_prefactor": 13.0}, {"step": "SiOC(CF3)(CHC(CF3)(O))* → cyclo[C(CF3)CHC(CF3)OSiO]*", "rev-vdW-DF2": [-0.25, 0.24, 9.9, 10.4, 10.7], "r²SCAN+rVV10": [-0.15, 0.33, 9.0, 9.6, 10.1], "optB88-vdW": [-0.34, 0.27, 9.7, 10.2, 10.5], "RPBE": [-0.61, 0.21, 10.3, 10.7, 10.9], "bonds_at_the_saddle": "O–Si 2.27 Å", "log10_prefactor": 12.5}, {"step": "cyclo[C(CF3)CHC(CF3)OSiO]* + H* → cyclo[C(CF3)CHC(CF3)OSiHO]*", "rev-vdW-DF2": [-0.21, 0.55, 6.6, 7.6, 8.4], "r²SCAN+rVV10": [-0.21, 0.63, 5.8, 7.0, 7.8], "optB88-vdW": [-0.25, 0.5, 7.1, 8.1, 8.7], "RPBE": [0.06, 0.57, 6.5, 7.5, 8.3], "bonds_at_the_saddle": "Si–H 1.53 Å", "log10_prefactor": 12.5}, {"step": "cyclo[C(CF3)CHC(CF3)OSiHO]* + 2 H* → SiH3OC(CF3)(CHC(CF3)(O))*, with no saddle by assumption", "note": "Many starts of SiH3OC(CF3)(CHC(CF3)(O))* fell apart as they relaxed on the learned potential PET-MAD, so the simulation lets it split and rejoin with no saddle, beside any path that has one. DFT didn't test that.", "reaction_energy_eV": {"rev-vdW-DF2": 4.65, "r²SCAN+rVV10": 5.48, "optB88-vdW": 4.45, "RPBE": 2.54}}, {"step": "SiH3OC(CF3)(CHC(CF3)(O))* → SiH3OC(CF3)(CHC(CF3)(O))(g)", "rev-vdW-DF2": [0.21, 0.21, 13.0, 13.1, 13.1], "r²SCAN+rVV10": [0.34, 0.34, 13.0, 13.1, 13.1], "optB88-vdW": [0.32, 0.32, 13.0, 13.1, 13.1], "RPBE": [-0.12, 0.0, 13.0, 13.1, 13.1], "log10_prefactor": 14.9}]}]}, "competing_reactions": {"fastest_steps_of_each_reactant_and_ligand": {"Ir(hfac)(CO)2*": [{"step": "Ir(hfac)(CO)2* → Ir(hfac)(CO)* + CO*", "values": "as above"}, {"step": "Ir(hfac)(CO)2* → Ir(CO)2* + hfac*", "note": "Its top is the highest of several saddles.", "rev-vdW-DF2": [0.14, 0.85, 4.2, 5.8, 6.9], "r²SCAN+rVV10": [0.12, 0.81, 4.6, 6.1, 7.2], "optB88-vdW": [0.18, 0.87, 3.9, 5.6, 6.7], "RPBE": [-0.08, 0.88, 3.9, 5.5, 6.7], "bonds_at_the_saddle": "Ir–O 2.31 Å", "log10_prefactor": 13.3}, {"step": "Ir(hfac)(CO)2* → Ir(CF3C(O)CC(CF3)O)(CO)2* + H*", "rev-vdW-DF2": [-0.1, 1.06, 3.5, 5.3, 6.6], "r²SCAN+rVV10": [-0.16, 1.05, 3.7, 5.4, 6.7], "optB88-vdW": [0.01, 1.18, 2.2, 4.2, 5.6], "RPBE": [-0.15, 1.0, 4.1, 5.8, 7.0], "bonds_at_the_saddle": "C–H 1.47 Å", "log10_prefactor": 14.6}, {"step": "Ir(hfac)(CO)2* → Ir(hfac)(CO)2(g)", "rev-vdW-DF2": [2.85, 2.85, -10.7, -5.4, -1.8], "r²SCAN+rVV10": [3.62, 3.62, -18.9, -12.2, -7.5], "optB88-vdW": [2.84, 2.84, -10.7, -5.4, -1.7], "RPBE": [0.07, 0.07, 13.0, 13.1, 13.1], "log10_prefactor": 19.6}], "CO*": [{"step": "CO* → CO(g)", "values": "as above"}, {"step": "CO* → C* + O*", "rev-vdW-DF2": [1.25, 3.12, -20.5, -14.8, -10.8], "r²SCAN+rVV10": [1.18, 3.24, -21.8, -15.9, -11.8], "optB88-vdW": [1.36, 3.23, -21.7, -15.8, -11.7], "RPBE": [1.66, 3.49, -24.5, -18.1, -13.6], "bonds_at_the_saddle": "C–O 1.82 Å", "log10_prefactor": 12.6}], "hfac*": [{"step": "hfac* → CHC(CF3)O* + CF3CO*", "rev-vdW-DF2": [-0.39, 0.44, 8.8, 9.6, 10.2], "r²SCAN+rVV10": [-0.33, 0.55, 7.6, 8.6, 9.3], "optB88-vdW": [-0.39, 0.38, 9.4, 10.1, 10.6], "RPBE": [-1.02, 0.1, 12.4, 12.6, 12.7], "bonds_at_the_saddle": "C–C 2.14 Å", "log10_prefactor": 13.5}, {"step": "hfac* → CF3C(O)CC(CF3)O* + H*", "rev-vdW-DF2": [-0.09, 0.68, 7.6, 8.6, 9.4], "r²SCAN+rVV10": [-0.07, 0.7, 7.4, 8.5, 9.3], "optB88-vdW": [-0.1, 0.78, 6.6, 7.8, 8.6], "RPBE": [-0.44, 0.65, 7.9, 8.9, 9.6], "bonds_at_the_saddle": "C–H 1.54 Å", "log10_prefactor": 14.6}]}, "the_precursor_alone": {"about": "One dose and purge of the precursor on the clean face at 400 °C, in rev-vdW-DF2's simulation.", "gases_given_off_less_taken_up_per_nm2": {"CO(g)": 6.2, "Ir(hfac)(CO)2(g)": -3.1, "CF3CHO(g)": 2.1, "H2(g)": 0.48, "CO2(g)": 0.32, "HF(g)": 0.11, "O2(g)": 0.1}, "left_on_each_nm2": {"CF*": 4.5, "CF3C(O)CC(CF3)O*": 1.1, "O*": 0.77, "CC(CF3)O*": 0.41, "CF3CO*": 0.15}, "one_of_its_routes": "Ir(hfac)(CO)2(g) → Ir(s) + CF3C(O)CC(CF3)O* + 2 CO(g) + 1/2 H2(g)", "steps": [{"step": "Ir(hfac)(CO)2(g) → Ir(hfac)(CO)2*", "values": "as above"}, {"step": "Ir(hfac)(CO)2* → Ir(hfac)(CO)* + CO*", "values": "as above"}, {"step": "Ir(hfac)(CO)* → Ir(CO)* + hfac*", "note": "Its top is the highest of several saddles.", "rev-vdW-DF2": [0.27, 0.68, 5.7, 6.9, 7.8], "r²SCAN+rVV10": [0.24, 0.67, 5.9, 7.1, 7.9], "optB88-vdW": [0.35, 0.74, 5.1, 6.4, 7.4], "RPBE": [0.34, 0.74, 5.1, 6.4, 7.4], "bonds_at_the_saddle": "Ir–O 3.19 Å", "log10_prefactor": 13.0}, {"step": "hfac* → CF3C(O)CC(CF3)O* + H*", "values": "as above"}, {"step": "Ir(CO)* → Ir* + CO*", "rev-vdW-DF2": [0.11, 0.48, 7.4, 8.2, 8.8], "r²SCAN+rVV10": [0.08, 0.45, 7.6, 8.4, 9.0], "optB88-vdW": [0.12, 0.52, 6.9, 7.9, 8.5], "RPBE": [0.26, 0.73, 4.7, 6.0, 7.0], "bonds_at_the_saddle": "Ir–C 2.27 Å", "log10_prefactor": 12.4}, {"step": "CO* → CO(g)", "times": "2", "values": "as above"}, {"step": "2 H* → H2*", "times": "1/2", "rev-vdW-DF2": [0.96, 1.01, 4.0, 6.0, 7.3], "r²SCAN+rVV10": [1.18, 1.19, 2.2, 4.4, 6.0], "optB88-vdW": [0.88, 0.95, 4.7, 6.5, 7.8], "RPBE": [0.77, 0.93, 4.9, 6.7, 7.9], "bonds_at_the_saddle": "H–H 0.76 Å", "log10_prefactor": 14.9}, {"step": "H2* → H2(g)", "times": "1/2", "rev-vdW-DF2": [0.05, 0.05, 11.1, 11.0, 11.0], "r²SCAN+rVV10": [0.06, 0.06, 11.0, 10.9, 10.9], "optB88-vdW": [0.06, 0.06, 11.0, 10.9, 10.9], "RPBE": [-0.02, 0.0, 11.8, 11.6, 11.5], "log10_prefactor": 11.4}, {"step": "Ir* → Ir(s)", "values": "as above"}]}, "by_thermodynamics": {"about": "Each reactant's most favourable overall reaction by itself or with the film, whatever its rate, among the calculated solids and this network's gases, by rev-vdW-DF2's free energy at 300 °C.", "Ir(hfac)(CO)2": {"reaction": "Ir(hfac)(CO)2(g) → 5/6 IrF6(s) + 1/6 Ir(s) + 5 C(s) + 2 CO2(g) + HF(g)", "electronic energy, and free energy at 200, 300 and 400 °C with each gas at 1 bar, in eV": {"rev-vdW-DF2": [-0.59, -1.8, -2.03, -2.26], "r²SCAN+rVV10": [-0.62, -1.82, -2.05, -2.28], "optB88-vdW": [-0.9, -2.1, -2.33, -2.56], "RPBE": [0.02, -1.19, -1.42, -1.65]}, "agreement": "The functionals agree on the sign at 300 °C, where they differ by up to 0.91 eV, or 46% of its mean size."}, "Si2H6": {"reaction": "6 Ir(s) + Si2H6(g) → 2 Ir3Si(s) + 3 H2(g)", "electronic energy, and free energy at 200, 300 and 400 °C with each gas at 1 bar, in eV": {"rev-vdW-DF2": [-3.38, -4.38, -4.56, -4.74], "r²SCAN+rVV10": [-3.64, -4.63, -4.82, -5.0], "optB88-vdW": [-3.03, -4.03, -4.21, -4.39], "RPBE": [-3.05, -4.04, -4.22, -4.41]}, "agreement": "The functionals agree on the sign at 300 °C, where they differ by up to 0.61 eV, or 14% of its mean size."}}, "decomposition_in_the_gas": {"method": "Single points in Gaussian bases in our DFT code, on PBE0-D3(BJ) structures, for the single steps that a search with the learned potential OrbMol-v2 found likeliest. Saddles have transition-state theory's rates, and bonds that break without one a ceiling, from rejoining at every collision. The rates are for 10 Pa of the vapour in 100 Pa of N2, and are forward ones alone, so less is lost where the products rejoin. Surfaces, chains and routes of several steps aren't counted, and can be far faster. Against 5 measured rates of silanes' and aluminium alkyls' eliminations at high pressure, the rates were off by a mean factor of 18.1 in ωB97M-V, 19.8 in PBE0-D3(BJ) and 86.0 in r²SCAN-D4. As free-energy barriers, in ωB97M-V, 8 differences between them of over 0.2 eV (0.68 on average) were 29% off, and 100% had the right sign. So ωB97M-V missed our pass mark (tenfold, with differences under 50% off and 85% right in sign). No transition metal's rate was checked, nor the slowing at low pressure. These rates aren't in the simulation.", "Ir(hfac)(CO)2": {"fastest_at_400_°C": "Ir(hfac)(CO)2 → Ir(hfac)(CO) + CO", "log10 of a ceiling on the calculated channels' forward rate per second at 200, 300 and 400 °C": {"ωB97M-V": [-11.9, -6.6, -2.9], "PBE0-D3(BJ)": [-14.6, -9.0, -4.9], "r²SCAN-D4": [-12.3, -7.7, -4.5], "ωB97M(2)": [-13.8, -8.2, -4.3], "CCSD(T)": [-13.0, -7.5, -3.6]}}, "Si2H6": {"fastest_at_400_°C": "Si2H6 → SiH4 + SiH2", "doubts": ["Some of these results are doubtful; see the notes after them."], "log10 of the calculated channels' forward rate per second at 200, 300 and 400 °C": {"ωB97M-V": [-7.6, -3.8, -1.2], "PBE0-D3(BJ)": [-9.8, -5.4, -2.5], "r²SCAN-D4": [-9.9, -5.5, -2.6], "ωB97M(2)": [-8.0, -4.1, -1.5], "CCSD(T)": [-8.0, -4.1, -1.5]}, "notes_on_the_results": {"doubts": ["This molecule is one of the check's. At 327 °C and high pressure, ωB97M-V's rate for single molecules is 25 times too fast."]}}}}, "simulated_growth": {"about": "Simulated every 25 °C. Growth is the metal's atoms a nm² in the last cycle, and counts from 0.15. It's unlimited, as in chemical vapour deposition, if it's over 30 or if a dose of the precursor by itself still deposits over a quarter as much after 200 to 1,900 s of it, on the shared steps, which lack any traps or routes that this cycle's add. That deposit may then still be changing, by tenfold or more. What one reactant deposits otherwise is named at about that share, and etching is a net loss of the metal. Such rates assume an endless supply of gas. Self-limited growth needn't be saturated, since the cycle may clear the residues that stop a reactant by itself. A window is where growth is self-limited, the metal's share of the deposit is within 9 at.% of the film's, the precursor doesn't go on depositing with its residues, and no foreign solid is named. One is named only if it's favoured at the end of every dose (in unlimited growth, of the precursor's), among the elements and the incomplete set of compounds, nearly all binary, that were calculated. The face also has to hold over one atom a nm² of each of its foreign elements, even if only in whole ligands, so a solid may be favoured within a window too. Of several, the one that gains most for each of its atoms is named, though another may be more stable. All four functionals put every checked deposition from a halide, a carbonyl or RuO4 too far uphill, by about half of its enthalpy's mean size, so a lack of growth, or etching, may be false even where they agree.", "doubt": "The precursor's carbon has no sink in the model's main runs, so any that stays shuts the face, and limits the growth by assumption. A lack of deposition by the precursor alone, or a window's upper end, is therefore no sign that it's stable. In the other limit, if its carbon can also become graphite with no barrier, which may be too easy, the precursor alone still stops up to 650 °C in rev-vdW-DF2. Other residues, or fragments that don't reach bare C, can still shut the face, so that is no sign of stability either.", "rev-vdW-DF2": {"outcomes": {"50 to 350 °C": "no growth of Ir, with solid SiO2 favoured", "375 °C": "no growth of Ir, with solid Ir3Si5 favoured", "400 °C": "no growth of Ir, with solid Ir3Si4 favoured", "425 to 450 °C": "no growth of Ir, with solid Ir3Si5 favoured", "475 °C": "no growth of Ir, with solid Ir3Si4 favoured", "500 to 525 °C": "no growth of Ir, with solid Ir3Si5 favoured", "550 to 650 °C": "no growth of Ir, with solid SiC favoured"}, "°C": [100, 150, 200, 250, 300, 350, 400], "Ir in a cycle": [0, 0.007, 0, 0, 0, 0, 0], "Ir from the precursor alone, with no sink for its carbon": [0, 0.011, 0, 0, 0, 0, 0], "Ir from the precursor alone, if its residues can form solids, and its carbon graphite, with no barrier": [0, 0.013, 0, 0, 0, 0, 0], "C left in broken ligands by its first dose": [6.0, 6.3, 6.9, 11, 12, 12, 11], "at_400_°C_where_the_cycles_give_no_growth": {"left_on_each_nm2": {"Si*": 16, "CF*": 9.9, "CCF3*": 0.14}}}, "r²SCAN+rVV10": {"outcomes": {"50 °C": "no growth of Ir, with solid Ir3Si5 favoured", "75 to 400 °C": "no growth of Ir, with solid SiO2 favoured", "425 to 600 °C": "no growth of Ir, with solid Ir3Si5 favoured", "625 to 650 °C": "no growth of Ir, with solid SiC favoured"}, "°C": [100, 150, 200, 250, 300, 350, 400], "Ir in a cycle": [0, 0.0065, 0, 0, 0, 0, 0], "Ir from the precursor alone, with no sink for its carbon": [0, 0, 0, 0, 0, 0, 0], "Ir from the precursor alone, if its residues can form solids, and its carbon graphite, with no barrier": [0, 0, 0.0057, 0, 0, 0, 0], "still_changing_in_the_last_cycle": "175 °C", "C left in broken ligands by its first dose": [6.8, 6.3, 6.6, 8.8, 12, 12, 12], "at_400_°C_where_the_cycles_give_no_growth": {"left_on_each_nm2": {"Si*": 17, "CF*": 3.5, "CC(CF3)O*": 2.4, "C2*": 0.24}, "most_limiting_step": "The face is still slowly filling with F, of which the doses remove less than they bring."}}, "optB88-vdW": {"outcomes": {"50 to 325 °C": "no growth of Ir, with solid SiO2 favoured", "350 °C": "no growth of Ir, with solid Ir3Si4 favoured", "375 °C": "no growth of Ir, with solid Ir3Si5 favoured", "400 to 475 °C": "no growth of Ir, with solid Ir3Si4 favoured", "500 °C": "no growth of Ir, with solid Ir3Si5 favoured", "525 to 550 °C": "no growth of Ir, with solid Ir3Si4 favoured", "575 °C": "no growth of Ir, with solid Ir3Si5 favoured", "600 to 650 °C": "no growth of Ir, with solid SiC favoured"}, "°C": [100, 150, 200, 250, 300, 350, 400], "Ir in a cycle": [0, 0, 0, 0, 0, 0, 0], "Ir from the precursor alone, with no sink for its carbon": [0, 0.016, 0, 0, 0, 0, 0], "Ir from the precursor alone, if its residues can form solids, and its carbon graphite, with no barrier": [0, 0.018, 0, 0, 0, 0, 0], "still_changing_in_the_last_cycle": "150 °C", "C left in broken ligands by its first dose": [6.4, 6.5, 7.6, 12, 13, 13, 12], "at_400_°C_where_the_cycles_give_no_growth": {"left_on_each_nm2": {"Si*": 17, "CF*": 9.1, "CF3C(O)CC(CF3)O*": 0.21, "CF3CO*": 0.14}}}, "RPBE": {"outcomes": {"50 to 375 °C": "no growth of Ir, with solid Ir3Si4 favoured", "400 °C": "no growth of Ir, with solid Ir4Si5 favoured", "425 to 650 °C": "no growth of Ir, with solid Ir3Si4 favoured"}, "°C": [100, 150, 200, 250, 300, 350, 400], "Ir in a cycle": [0, 0, 0, 0, 0, 0, 0], "Ir from the precursor alone, with no sink for its carbon": [0, 0, 0, 0, 0, 0, 0], "Ir from the precursor alone, if its residues can form solids, and its carbon graphite, with no barrier": [0, 0, 0, 0, 0, 0, 0], "C left in broken ligands by its first dose": [0, 0, 0, 0, 0, 0, 0], "at_400_°C_where_the_cycles_give_no_growth": {"left_on_each_nm2": {"Si*": 16, "CF*": 0.6, "O*": 0.19, "F*": 0.051}, "most_limiting_step": "The face is still slowly filling with C and F, of which the doses remove less than they bring."}}, "rev-vdW-DF2, if every adsorbate crowds every other": {"50 to 125 °C": "no growth of Ir, with solid IrSi favoured", "150 to 300 °C": "no growth of Ir, with solid C favoured", "325 to 350 °C": "no growth of Ir, with solid IrSi favoured", "375 to 500 °C": "no growth of Ir, with solid C favoured", "525 to 650 °C": "no growth of Ir, with solid IrSi favoured"}}, "one_simulated_cycle": {"about": "Cycle 100 of rev-vdW-DF2's simulation at 400 °C, on each nm². Only the largest amounts are given.", "doses": [{"dose": "Ir(hfac)(CO)2", "gases_given_off_less_taken_up": {}, "left_after_its_purge": {"Si*": 16, "CF*": 9.9, "CCF3*": 0.14}}, {"dose": "Si2H6", "gases_given_off_less_taken_up": {}, "left_after_its_purge": {"Si*": 16, "CF*": 9.9, "CCF3*": 0.14}}]}, "simulated_window_up_to_400_°C": {"rev-vdW-DF2": "none", "r²SCAN+rVV10": "none", "optB88-vdW": "none", "RPBE": "none", "agreement": "No functional has one.", "rev-vdW-DF2, if every adsorbate crowds every other": "none"}}